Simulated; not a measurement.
{"formula": "AgAuSe2", "space_group": "C2/m", "property": "Mössbauer parameters", "of": {"nucleus": "197Au"}, "method": {"name": "r²SCAN", "program": "dft", "known_error": "Those of linear gold(I) were 11 to 38% too small, and those of square-planar gold(III) up to 1.9 mm/s off, most of all where the measured one is near zero."}, "notes": ["Spin–orbit coupling is left out, which can move the gradients at and beside Au. In our tests it moved some heavy elements' by next to nothing, and Bi's in Bi₂Se₃ by over half.", "The remaining notes are on the crystal's structure and ground state.", "r²SCAN puts Cu's and Ag's filled d levels too high, so such a compound's gap is typically 0.6 to 1.1 eV too narrow, and can close."], "values": {"sites": {"Au": {"isomer_shift_mm_per_s": null, "quadrupole_splitting_mm_per_s": 2.11, "Vzz_1e21_V_per_m2": 19.4, "asymmetry": 0.41, "Vzz_axis": "at 89° to its shortest bond (to Se)"}}}, "structure": {"cell": {"a": 8.01, "b": 3.721, "c": 6.772, "beta": 113.12}, "sites": [["Ag", "2a", 0, 0, 0], ["Au", "2d", 0, 0.5, 0.5], ["Se", "4i", 0.167, 0, 0.7467]], "relaxed_in": "r²SCAN", "starting_structure": "a calculated one from the Alexandria database"}, "ground_state": {"method": "r²SCAN", "program": "dft", "energy_above_hull_meV_per_atom": 0, "magnetic_order": "none"}, "notes_on_the_results": {"notes": ["The parameters are for atoms at rest. Velocities are for the γ ray of 77.3 keV. The splitting has the sign of eQVzz, for the ground level's tabulated quadrupole moment Q of +547 mb (Stone, IAEA, INDC(NDS)-0833, 2021).", "At Au the isomer shift comes out as +1.82 mm/s.", "By Löwdin's projections in the DFT code, Au's d orbitals hold 9.48 electrons, and dxy + dx²−y² − (dxz + dyz)/2 − dz² is −0.38, with z along the axis of Vzz. These counts move charge from anions to cations, so they compare only between sites with like neighbours, and to about 0.03 electron. A positive imbalance makes Vzz more positive, but uneven p orbitals, which aren't counted, often outweigh it.", "The isomer shift is against a source in Pt, from the density at the nucleus by a straight line that is fitted to the measured shifts of 12 sites. It misses those by nearly a fifth of their range, so the shift isn't given as a value."]}, "run_times": {"this_property": ["r²SCAN single point with electric field gradients (4 atoms, 11,760 k-points): 46 s on 16 vCPUs (Intel Xeon).", "r²SCAN single point with electric field gradients on a coarser k-mesh as a check (4 atoms, 4,200 k-points): 2.4 min on 4 vCPUs (Intel Xeon).", "r²SCAN single point (4 atoms, 2,268 k-points): 14 s on 16 vCPUs (AMD EPYC).", "Together these used 25 vCPU-minutes."]}}